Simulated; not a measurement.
{"formula": "Tl6SeI4", "space_group": "P4/mnc", "property": "lattice thermal conductivity", "of": {"temperature_K": 600}, "method": {"name": "the phonons' Boltzmann equation with three-phonon, four-phonon and isotope scattering, and wave-like tunnelling between branches, on forces from r²SCAN+rVV10", "program": "The DFT code, phono3py 4.13 and FourPhonon 1.3, with our own scripts for the force constants", "known_error": "In our tests near 300 K, some in PBEsol, crystals that were too anharmonic for this method or had imaginary modes came out at 0.3 to 4 times the measured value."}, "notes": ["An element's sites are numbered in the order in which the structure lists them.", "Wavevectors q are in the reciprocal axes of the conventional cell.", "The vibrations are calculated without spin–orbit coupling, which can shift them with such heavy atoms.", "The remaining notes are on the crystal's structure and ground state.", "Without spin–orbit coupling, the gap in r²SCAN+rVV10 of a halide of Tl or Pb is typically about 10% too narrow.", "With spin–orbit coupling a gap in r²SCAN+rVV10 is usually too narrow, so it needn't be nearer the real one than the gap without."], "caution": "Some of these results are doubtful; see the notes after them.", "structure": {"cell": {"a": 9.126, "c": 9.696}, "sites": [["Tl", "4e", 0, 0, 0.3064], ["Tl", "8h", 0.1106, 0.3181, 0], ["Se", "2a", 0, 0, 0], ["I", "8g", 0.1632, 0.6632, 0.25]], "relaxed_in": "r²SCAN+rVV10", "starting_structure": "a measured one from the Crystallography Open Database"}, "values": {"conductivity_W_per_m_K": null}, "ground_state": {"method": "r²SCAN+rVV10", "program": "dft", "energy_above_hull_meV_per_atom": 0, "magnetic_order": "none"}, "notes_on_the_results": {"notes": ["The conductivity isn't settled, since in displacements as large as thermal motion's at 600 K the cubic forces are 44.5% of the harmonic ones, and we trust force constants of the lattice at rest only up to 30%. The fitted force constants give no imaginary phonon.", "Its phonons' widths are on average 21.5% of their frequencies, counting none as over 100%, where we trust this perturbation theory only up to 8%. Without four-phonon scattering, whose calculated rates are unsure once they are so high, the mean width would be 13.3%. The solution itself came to 0.19 W/(m K), as a mean over directions. That and the figures below may be far off, and count as no values. In our tests, crystals that were too anharmonic mostly came out at 0.4 to 0.9 times their measured conductivities, but CuI at 4 times. The force constants were fitted to the forces in 62 randomly displaced supercells, with Born charges found by perturbation theory with r²SCAN.", "By direction, the solution came to 0.19 W/(m K) in the plane of a and b, and 0.18 along c.", "The heat capacity is 1.13 MJ/(m³ K). In displacements as large as classical thermal motion's, the cubic forces are 45% of the harmonic ones. The strongest bonds set that figure, which says little of a loosely held atom. Over all the modes, most of which carry little heat, the phonons' widths are on average 21.5% of their frequencies, and would be 13.3% without four-phonon scattering. Four-phonon collisions make 30% of the scattering of those that carry the heat.", "Half of the heat is carried by phonons below 17 cm⁻¹, and nine tenths below 76, in a spectrum that reaches 145 and whose widest gap runs from 90 to 111. Half is carried by free paths of over 1.6 nm, in modes that hold 2.2% of the heat capacity. Half is carried by phonons that are faster than 0.93 km/s, and half by those that live longer than 1.8 ps. These medians follow whichever modes still carry the heat, so more scattering can raise them.", "By frequency, in steps of 20 cm⁻¹ from zero, the shares of the heat are 57, 23, 7, 2, 0, 1 and 8%, with 1% above 140. By branch, counted from the lowest at each wavevector, the first 6 carry 16, 19, 15, 9, 5 and 3%, and the other 60 together 33%.", "These are the 8 modes with the largest shares of the heat on this mesh of 343 wavevectors, each with its number of equivalent wavevectors, its frequency, speed and lifetime, and their joint share: branch 2 at q = (1/7, 0, 0), ×4, 6 cm⁻¹, 1.2 km/s, 22 ps, 4.7%; branch 3 at q = (1/7, 0, 0), ×4, 10 cm⁻¹, 1.9 km/s, 8.5 ps, 4.6%; branch 1 at q = (1/7, 0, 1/7), ×8, 8 cm⁻¹, 1.1 km/s, 11 ps, 3.2%; branch 2 at q = (1/7, 0, 1/7), ×8, 9 cm⁻¹, 1.1 km/s, 9.1 ps, 2.9%; branch 1 at q = (1/7, 0, 0), ×4, 6 cm⁻¹, 1.1 km/s, 12 ps, 2.5%; branch 3 at q = (0, 0, 1/7), ×2, 10 cm⁻¹, 2.1 km/s, 8.2 ps, 2.5%; branch 4 at q = (1/7, 1/7, 1/7), ×8, 17 cm⁻¹, 1.6 km/s, 2.9 ps, 1.8%; branch 3 at q = (1/7, 0, 1/7), ×8, 14 cm⁻¹, 1.5 km/s, 3.1 ps, 1.8%. The modes nearest Γ also stand for the longer waves that the mesh misses, so their shares, and those of the lowest frequencies, depend on the mesh. The four-phonon rates are sampled at random, so the lifetime and share of a mode that is scattered mostly that way can be far off.", "It would be 19% higher without four-phonon scattering, the same with one isotope of each element, and the same by relaxation times. Tunnelling between modes gives 61% of it, or 0.12 W/(m K), which is left out of the shares of the heat above. Our own correction for the longest sound waves, which phono3py's mesh samples poorly, gives 5% of the conductivity. In grains of 100 nm, whose walls scatter every phonon, it is 0.19 W/(m K), or 100% as much. That includes 0.12 W/(m K) of tunnelling, which was calculated again with the walls' scattering added to the modes' widths. Of the heat in those grains, tunnelling aside, half is carried below 18 cm⁻¹ and nine tenths below 113, and the lowest three branches carry 48%. With tunnelling, the conductivity within such a grain is 0.19 W/(m K) along a, 0.19 along b and 0.18 along c. Tunnelling isn't calculated again for the mean values without four-phonon scattering and with one isotope of each element, but is held at 0.12 W/(m K).", "By the fitted force constants, the lowest optical mode at Γ is 13 cm⁻¹, with 61% of its kinetic energy on Tl (49% on Tl1 and 12% on Tl2) and 39% on I; and the lowest mode of the waves that double the cell, at M, is 9 cm⁻¹, with 59% of its kinetic energy on Tl (47% on Tl1 and 12% on Tl2) and 41% on I. Under 40 cm⁻¹ the fit can be off by tens of cm⁻¹, and can hide a weak instability. A mode can be low because its atoms are heavy, so these shares needn't show which atom is held most loosely.", "At 600 K its phonons are strongly damped. Heat then also shifts their frequencies, which is left out, and can change the value by a third or more.", "A separate calculation of its harmonic spectrum, by frozen waves, found no imaginary mode at its own wavevectors.", "The remaining notes are on the crystal's structure and ground state.", "The ground state's band edges weren't searched for again with spin–orbit coupling, so its gap with that may be too wide."]}, "run_times": {"this_property": ["Drawing of randomly displaced supercells: 2 s on 4 vCPUs (AMD EPYC).", "r²SCAN+rVV10 single point, 66 runs: from 14 s (88 atoms, 2 k-points) to 1.7 min (110 atoms, 2×2×2 k-mesh) on 16 vCPUs, summing to 40 min.", "r²SCAN DFPT permittivity and Born charges with their ground state (22 atoms, 3×3×3 k-mesh, 5×5×5 k-mesh for the density and further k-points of its own for the field's response): 4.3 min on 16 vCPUs (AMD EPYC).", "phono3py and FourPhonon, phonon Boltzmann transport with three-phonon scattering and randomly sampled four-phonon processes, after a fit of force constants to given forces (22 atoms, 343 three-phonon q-points): 3.0 min on 16 vCPUs (AMD EPYC).", "Together these used 13 vCPU-hours."]}}